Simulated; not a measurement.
{"formula": "C20H16MnN6O10", "space_group": "P-1", "property": "band gap", "method": {"name": "HSE06, without phonons or spin–orbit coupling", "program": "dft", "known_error": "In our tests on eight chalcogenides of divalent manganese, HSE06 missed the measured gap by 0.3 eV on average, and was about 1 eV too narrow in the one oxide."}, "notes": ["Excitations within a partly filled d shell can absorb light far below this gap.", "Coordinates of k are in the reciprocal axes of the conventional cell.", "The remaining notes are on the crystal's structure and ground state.", "r²SCAN+rVV10 can choose the wrong magnetic order, or give one to a crystal that really has none."], "caution": "The crystal's structure or ground state is in some doubt; see the notes after the results.", "structure": {"cell": {"a": 6.705, "b": 8.235, "c": 9.334, "alpha": 82.94, "beta": 85.76, "gamma": 74.68}, "sites": [["Mn", "1a", 0, 0, 0], ["C", "2i", 0.1705, 0.312, 0.5365], ["C", "2i", 0.1747, 0.6238, 0.0137], ["C", "2i", 0.1895, 0.296, 0.3895], ["C", "2i", 0.1935, 0.1686, 0.6345], ["C", "2i", 0.231, 0.0118, 0.5816], ["C", "2i", 0.2402, 0.6789, 0.8667], ["C", "2i", 0.2484, 0.0068, 0.432], ["C", "2i", 0.2526, 0.8577, 0.6796], ["C", "2i", 0.346, 0.5859, 0.7581], ["C", "2i", 0.4647, 0.4065, 0.7564], ["O", "2i", 0.0677, 0.73, 0.0898], ["O", "2i", 0.2281, 0.4635, 0.0596], ["O", "2i", 0.2814, 0.0166, 0.0803], ["O", "2i", 0.4478, 0.3073, 0.8704], ["O", "2i", 0.4257, 0.6329, 0.3534], ["N", "2i", 0.1853, 0.8475, 0.8174], ["N", "2i", 0.2301, 0.1452, 0.3384], ["N", "2i", 0.3482, 0.7015, 0.6409], ["H", "2i", 0.1424, 0.4359, 0.5733], ["H", "2i", 0.1764, 0.4051, 0.3095], ["H", "2i", 0.1848, 0.1784, 0.7493], ["H", "2i", 0.2668, 0.0781, 0.1679], ["H", "2i", 0.2783, 0.8876, 0.3852], ["H", "2i", 0.3199, 0.3911, 0.9798], ["H", "2i", 0.3878, 0.9099, 0.0989], ["H", "2i", 0.4087, 0.6703, 0.5404]], "relaxed_in": "r²SCAN+rVV10", "starting_structure": "a measured one from the Crystallography Open Database"}, "values": {"band_gap_eV": 3.45, "gap_type": "direct", "valence_top_at": "zone-boundary point k = (0.5, 0, 0.5)", "conduction_bottom_at": "zone-boundary point k = (0.5, 0, 0.5)", "least_direct_gap_eV": 3.45}, "ground_state": {"method": "r²SCAN+rVV10", "program": "dft", "energy_above_hull_meV_per_atom": 169, "band_gap_eV": 1.7, "magnetic_order": "ferromagnetic", "kind_of_order_is_decided_in_this_method": false}, "notes_on_the_results": {"notes": ["Both edges belong to the majority spin.", "The valence bands are as high at the zone-boundary point k = (0.5, 0.5, 0.5), to within 0.01 eV.", "The remaining notes are on the crystal's structure and ground state.", "Its volume ends 7% smaller than in the measured structure from which it began. The calculation leaves out thermal and zero-point expansion.", "The magnetic order is undecided, since the lowest states are too close to rank with confidence."]}, "run_times": {"this_property": ["HSE06 single point with band energies (53 atoms, 18 k-points, bands at 7 k-points, spin-polarised): 1.8 min on 16 vCPUs (Intel Xeon)."]}}